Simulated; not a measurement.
{"material": "amorphous Zr₇₉Al₂₁", "family": "amorphous metals", "design": {"base": "Zr", "second": "Al", "second_percent": 21, "third": null, "third_percent": 0, "fourth": null, "fourth_percent": 0}, "nominal_atomic_percent": {"Al": 21.0, "Zr": 79.0}, "method": "One cell of this glass, which learned potentials quenched from the melt and DFT then relaxed. One cell's values scatter about the glass's. So fast a quench leaves more disorder than a real glass has, and the composition may really crystallise or unmix. VASP then calculated the cells in r²SCAN at one k-point, without spin. A cell counts as relaxed if no force is over 0.15 eV/Å. For the moduli, our DFT code relaxed the atoms of this cell further, to a tolerance of 0.01 eV/Å, in r²SCAN at one k-point, at VASP's volume and with spin treated as in VASP. Atoms moved by up to 0.71 Å, so the moduli are of a slightly different structure from the other values'. Our DFT code then relaxed the atoms again under each of six strains, at ±1%. A cell gives no moduli if an atom then moves by over 0.15 Å. One k-point is coarse for a metal, so a finer mesh could move the moduli either way. The moduli are Voigt's averages, an upper bound. Neighbours are counted within the mean of their solid-angle shells, and their means are over the atoms. The mean bond length averages each kind of bond's median. The formation energy is from the elements' crystals and molecules, whose runs had their own cutoff and k-meshes, with no correction.", "check_against_measurements": {"summary": "Against measurements on amorphous metals, this method's mean error, and its root-mean-square error in a change, were: density 3% high and 9% (31 cases); Young's modulus 9% low and 17% (58 cases, and 2 with no value). Over amorphous materials of all sorts, they were 1% high and 2% for 50 bond lengths, and 1% high and 13% for 53 coordination numbers. No formation energy or thermal conductivity was compared. Magnetisations were compared almost only for alloys rich in Fe, Co and Ni. The spins start parallel, so a dilute alloy can keep a moment here and really be no ferromagnet, as Co₄₅Y₅₅ did, with 0.12 T. Moduli for which DFT relaxed the atoms under strain, as here, weren't compared with measurements. In those that were, a learned potential proposed how the atoms shift, which relaxes them less fully, and so gives stiffer values. So this record's method is probably further below measured moduli, on average, than that comparison shows.", "properties": {"density": {"bar": "missed, with an error in a change of 9%, against a bar of 5.5% and 80% for predicting no change", "least_change_taken_as_resolved": "10%"}, "Young's modulus": {"bar": "unchecked", "least_change_taken_as_resolved": "22%"}}}, "atoms_in_the_cell": {"Al": 20, "Zr": 77}, "density_g_per_cm3": 5.924, "youngs_modulus_gpa": 71.0, "mean_coordination": 12.082, "mean_bond_length_angstrom": 3.13, "formation_energy_ev_per_atom": -0.097, "bulk_modulus_gpa": 94.796, "shear_modulus_gpa": 25.815, "failures": [], "structure_from_the_learned_potential": {"cubic_cell_side_angstrom": 12.864, "positions_angstrom": {"Al": [[11.806, 12.047, 1.567], [4.621, 9.453, 6.566], [8.299, 2.254, 2.565], [7.534, 5.357, 4.848], [0.16, 8.829, 9.11], [12.295, 8.442, 4.366], [11.351, 3.768, 1.204], [8.572, 3.729, 0.477], [1.364, 10.228, 4.227], [5.985, 11.385, 2.288], [3.465, 10.254, 0.778], [9.273, 4.858, 9.678], [12.698, 7.226, 12.834], [5.814, 3.203, 9.793], [2.91, 0.763, 8.514], [1.211, 4.221, 10.138], [4.819, 11.775, 8.098], [10.798, 3.069, 5.651], [6.216, 10.816, 12.218], [5.941, 7.35, 9.262]], "Zr": [[4.938, 4.034, 5.286], [4.554, 8.321, 11.568], [7.385, 0.588, 0.524], [1.321, 9.615, 11.647], [5.548, 1.599, 7.28], [10.684, 10.697, 3.833], [5.7, 2.951, 12.653], [12.388, 11.008, 6.395], [3.148, 12.27, 2.975], [2.658, 11.737, 6.217], [1.834, 6.977, 10.843], [5.257, 6.837, 3.941], [10.421, 8.293, 1.698], [11.923, 3.642, 8.259], [0.505, 0.072, 3.955], [0.405, 1.328, 6.838], [4.467, 5.61, 0.296], [8.8, 7.669, 9.21], [7.018, 5.521, 11.463], [11.772, 6.329, 9.884], [4.114, 9.503, 3.764], [3.991, 6.623, 7.058], [0.689, 1.395, 10.491], [1.301, 4.529, 0.137], [2.499, 7.516, 1.263], [12.619, 6.125, 2.53], [7.832, 2.433, 5.27], [5.895, 11.741, 5.404], [10.22, 1.132, 0.116], [2.042, 7.255, 4.332], [6.662, 4.994, 7.812], [8.282, 12.43, 3.811], [8.752, 10.27, 6.298], [0.408, 9.677, 1.678], [3.222, 3.561, 8.068], [11.326, 3.412, 11.216], [0.189, 3.244, 3.615], [6.691, 10.073, 9.204], [7.571, 9.33, 3.549], [3.308, 2.259, 11.142], [7.019, 7.831, 6.548], [9.844, 4.6, 3.381], [8.8, 11.674, 11.053], [10.937, 8.932, 11.371], [3.283, 9.18, 9.017], [11.851, 11.739, 11.572], [2.927, 4.919, 2.835], [1.128, 6.121, 7.991], [7.867, 12.628, 7.929], [3.542, 11.59, 10.703], [7.974, 6.452, 1.724], [8.832, 2.601, 7.964], [5.59, 1.293, 3.38], [1.798, 4.413, 5.726], [1.617, 8.775, 6.641], [10.294, 0.265, 6.213], [0.269, 1.682, 0.987], [4.075, 5.361, 10.185], [8.363, 2.26, 10.848], [12.118, 5.752, 5.487], [3.147, 2.302, 1.881], [5.988, 0.365, 10.399], [6.223, 4.183, 2.546], [3.035, 1.724, 5.245], [10.895, 0.687, 9.269], [1.61, 12.308, 0.137], [11.084, 8.167, 7.119], [9.539, 7.451, 4.574], [10.407, 10.561, 8.826], [0.839, 11.606, 9.02], [10.093, 6.003, 12.415], [7.952, 8.467, 12.056], [4.475, 0.176, 0.32], [9.56, 5.467, 6.869], [9.0, 10.893, 1.059], [5.695, 8.411, 1.325], [10.768, 1.266, 3.3]]}}, "structure_relaxed_by_dft": {"cubic_cell_side_angstrom": 12.847, "positions_angstrom": {"Al": [[11.964, 12.239, 1.611], [4.517, 9.476, 6.531], [8.142, 2.207, 2.474], [7.459, 5.377, 4.872], [0.154, 8.799, 9.167], [12.223, 8.472, 4.321], [11.352, 3.804, 1.191], [8.652, 3.754, 0.446], [1.264, 10.273, 4.196], [5.848, 11.222, 2.297], [3.508, 10.23, 0.737], [9.257, 4.888, 9.663], [12.665, 7.351, 12.812], [5.708, 3.129, 9.927], [3.011, 0.744, 8.571], [1.16, 4.262, 10.137], [4.823, 11.749, 8.062], [10.883, 3.061, 5.677], [6.181, 10.658, 12.148], [6.037, 7.255, 9.26]], "Zr": [[4.867, 4.126, 5.352], [4.533, 8.192, 11.561], [7.413, 0.125, 0.642], [1.359, 9.689, 11.647], [5.634, 1.632, 7.288], [10.726, 10.785, 3.771], [5.925, 2.805, 12.799], [12.374, 11.087, 6.394], [3.133, 12.213, 2.945], [2.654, 11.758, 6.154], [1.834, 6.991, 10.811], [5.169, 6.84, 3.857], [10.298, 8.207, 1.711], [11.859, 3.682, 8.304], [0.601, 0.254, 3.98], [0.506, 1.376, 6.904], [4.365, 5.464, 0.307], [8.869, 7.742, 9.058], [6.975, 5.464, 11.485], [11.773, 6.278, 9.984], [4.009, 9.456, 3.762], [3.979, 6.668, 7.087], [0.787, 1.411, 10.391], [1.14, 4.725, 0.123], [2.426, 7.54, 1.349], [12.521, 6.188, 2.517], [7.849, 2.433, 5.267], [5.905, 11.638, 5.38], [10.114, 1.199, 0.277], [1.967, 7.239, 4.479], [6.701, 4.849, 7.898], [8.237, 12.382, 3.754], [8.804, 10.196, 6.168], [0.286, 9.714, 1.639], [3.208, 3.545, 8.046], [11.246, 3.319, 11.232], [0.156, 3.309, 3.478], [6.701, 9.989, 9.104], [7.646, 9.278, 3.373], [3.191, 2.312, 11.378], [6.931, 7.839, 6.494], [9.794, 4.541, 3.372], [8.761, 11.61, 10.995], [10.935, 9.07, 11.327], [3.296, 9.17, 9.04], [11.845, 11.952, 11.597], [2.759, 4.92, 2.835], [1.093, 6.139, 7.964], [7.823, 12.551, 7.866], [3.582, 11.529, 10.695], [7.896, 6.286, 1.726], [8.887, 2.564, 7.938], [5.632, 1.151, 3.373], [1.695, 4.325, 5.697], [1.529, 8.834, 6.661], [10.222, 0.203, 6.139], [0.386, 1.806, 0.88], [4.053, 5.355, 10.136], [8.291, 2.265, 10.802], [12.074, 5.791, 5.45], [3.257, 2.299, 1.944], [6.002, 0.268, 10.351], [6.091, 4.154, 2.649], [3.122, 1.761, 5.259], [10.943, 0.74, 9.218], [1.703, 12.42, 0.123], [11.175, 8.194, 7.068], [9.493, 7.44, 4.606], [10.319, 10.723, 8.682], [0.84, 11.561, 9.049], [10.124, 6.013, 12.436], [8.04, 8.36, 12.01], [4.6, 0.107, 0.3], [9.546, 5.431, 6.853], [9.425, 10.822, 0.905], [5.669, 8.294, 1.268], [10.703, 1.341, 3.336]]}}, "run_times": ["tight r²SCAN relaxation in our DFT code, 6 runs (97 to 104 atoms): 26 to 72 s each on 16 vCPUs (AMD EPYC).", "r²SCAN relaxations in our DFT code at a strain of each sign, 20 runs (97 to 104 atoms): 40 to 115 s each on 16 vCPUs (AMD EPYC, Intel Xeon)."]}